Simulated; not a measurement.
{"fragment": "SiH4", "formula": "SiH4", "covered_by": "CH3*, 12 in the cell, or 7.8 a nm²", "face": "NbSi₂(10-12)", "about": "Part of a network of reactions for the thermal atomic layer deposition of NbSi2 on itself. The slab was cut from the crystal at rev-vdW-DF2's lattice (a = 4.810, c = 6.607 Å), and is 7.6 Å thick, with its lowest 52% of atoms held and Si outermost. In rev-vdW-DF2 it had the lowest surface energy, by only 1 to 3%, of 24 endings of 6 low-index faces that aren't polar, each in its smallest cell, at chemical potentials midway between those of the film's equilibria with its two neighbouring solids. In rev-vdW-DF2's tests of this slab with Cl, CO and an adatom, a finer k-mesh than the energies' moved an energy of adsorption by up to 0.006 eV (0.5%), a wider cell (where the site was the same) by 0.01 eV (1.0%), and more held layers by 0.03 eV (2.5%), where the percentages are of those energies' mean size.", "method": "Plane-wave PAW DFT in our DFT code. rev-vdW-DF2 made the structures and vibrations, from starts that learned potentials proposed, and r²SCAN+rVV10, optB88-vdW and RPBE are single points on those structures. optB88-vdW is close kin to rev-vdW-DF2, so their agreement shows little. RPBE has no dispersion, so it binds large fragments too weakly, to the slab and to each other. A star marks what is adsorbed. Energies are electronic, with no zero-point energy unless they say so. PET-MAD ran with D3 dispersion. The slab is Nb27Si60, with its lowest 45 atoms held, in a cell of 1.53 nm² by 27.5 Å, with a dipole correction. Its k-mesh is 2×2 shifted for structures and 3×3 shifted for energies, which are extrapolated from a Gaussian smearing of 0.2 eV. Each energy had a search for lower electronic states. rev-vdW-DF2's also tested for a magnet, and the other methods have spin only where it found one. In a bond or a structure the slab's atoms are marked (s) and the layer's (l), and z is from the slab's highest atom under the layer alone. Atoms count as bonded within 1.22 times the sum of their covalent radii plus 0.1 Å, and hollows of different stacking aren't told apart. Wavenumbers are with the slab held still, so by the reduced mass the stretch of a bond to one of its atoms is too low, by up to about half where that atom is much the lighter. The layer is held still too, so the stretch of a heavy atom's bond to one of its light atoms can be several times too low. The layer's copies are spectators, and whatever the equation names is added to them. Every structure has that same count, which stay whole on the slab but are arranged anew, and its energy is taken against the layer alone, as its own search arranged it, which needn't be the lowest way. What is added can squeeze the spectators into the rest of a small cell, which can cost more than on a wide face at this coverage. Only a metal atom that is added, bare or in a complex, may bond to spectators, and not if one of its ligands is their like. Any other bond to one counts as another species, and so as another step. Whether such a layer would form, or last at a process's temperature, isn't tested here.", "the_layer_alone_in_rev-vdW-DF2": {"copies_by_their_bonds": {"C to 1 Si": 6, "C to 1 Nb and 1 Si; H to 1 Nb": 5, "C to 1 Nb": 1}, "it_rebuilds_the_face": "It moves atoms of the slab by up to about 1.5 Å."}, "known_errors": ["Against 9 binding energies of H, O and small molecules on Ru, Rh and Ir, derived from measurements, the mean absolute error was 0.33 eV (29% of the mean size) in rev-vdW-DF2, 0.49 (43%) in r²SCAN+rVV10, 0.33 (29%) in optB88-vdW and 0.29 (25%) in RPBE. In rev-vdW-DF2, all of them were too strong. RPBE's error is mostly that of NH₃ and two alkanes, which it binds too weakly or not at all. In rev-vdW-DF2, 7 differences between them of over 0.2 eV (0.61 on average) were 25% off, and 100% had the right sign. So rev-vdW-DF2 missed our pass mark (0.2 eV and 25%, with differences under 50% off and 85% right in sign). Trends between faces are barely tested. No measured case had a halogen, a precursor or a large ligand, or was on Mo or a compound.", "That check is of clean faces. Among spectators only two values were checked, water's binding among O on Ru and CO's barrier to burning among O on Rh (with 0.44 of a layer, against the measured 0.5), and the mean absolute error was 0.18 eV (20% of the mean size) in rev-vdW-DF2, 0.33 (37%) in r²SCAN+rVV10, 0.18 (21%) in optB88-vdW and 0.27 (30%) in RPBE. These are too few for a pass.", "A lower arrangement may exist. A fragment that is no step's reactant has seldom had such a start.", "Of 161 random states and tops on covered faces, a search twice as long from another seed found one lower by over 0.1 eV for 29 (18%), by 1.12 eV at most, and only a higher one for 25. It found one for 1 of the 2 that had none.", "In 14 random cases with no spin in the narrower cells, VASP's r²SCAN+rVV10 gave the saddles' heights over their two ends within 0.008 eV of this program's on average (1.0% of their mean size), and 0.04 eV at worst."], "search": "The learned potential PET-MAD relaxed 112 starts, and then 96 changes to the lowest. The starts brought the free molecule down onto the layer or into a hole in it, or took its poses from the clean face, so a lower form may lie behind a barrier. Some were set aside, as it broke up (5 starts); two spectators came within bonding distance (4 starts); one of the slab's atoms left its site (3 starts). Another learned potential relaxed the lowest again. DFT relaxed 5 of the proposed structures.", "reaction": "SiH4(g) → SiH4*", "its_energy_eV": {"covered": {"rev-vdW-DF2": -0.27, "r²SCAN+rVV10": -0.28, "optB88-vdW": -0.05, "RPBE": 0.62, "range": "0.90 eV, 295% of their mean size (0.23 eV without RPBE)", "signs": "differ, but only by RPBE's"}, "clean": {"rev-vdW-DF2": -0.85, "r²SCAN+rVV10": -0.91, "optB88-vdW": -0.69, "RPBE": -0.22}}, "rise_from_the_clean_face_eV": {"rev-vdW-DF2": 0.58, "r²SCAN+rVV10": 0.63, "optB88-vdW": 0.63, "RPBE": 0.84, "range": "0.26 eV, 39% of their mean size (0.05 eV without RPBE)", "signs": "agree"}, "in_rev-vdW-DF2": {"bonded": "Si to 2 Nb and 1 Si; H to 1 Nb (×2)", "bonded_on_the_clean_face": "Si to 2 Nb and 1 Si; H to 1 Nb (×2)", "bonds_to_the_slab_Å": {"Si1–Nb(s)": [2.59, 2.78], "Si1–Si(s)": [2.72], "H3–Nb(s)": [1.92], "H4–Nb(s)": [1.87]}, "own_bonds_Å": {"Si1–H2": 1.5, "Si1–H3": 1.71, "Si1–H4": 1.79, "Si1–H5": 1.5}, "bader_charge_e": -0.59, "bader_charges_e": {"Si1": 1.77, "H2": -0.66, "H3": -0.57, "H4": -0.47, "H5": -0.65}, "work_function_eV": {"the_layer_alone": 3.68, "with_it": 3.73}, "wavenumbers_cm-1": "153 183 296 450 503 517 644 757 858 966 1143 1404 1537 2068 2108", "to_the_nearest_spectators_Å": ["H2–H(l) 2.00", "H3–H(l) 2.25", "H2–H(l) 2.77"], "structure_Å": "Si1 0.00 0.00 0.46; H2 -1.20 -0.64 1.09; H3 -0.56 1.56 0.05; H4 1.20 -1.32 0.40; H5 0.68 0.56 1.68; Nb(s) -0.29 1.51 -1.85; Nb(s) 1.13 -1.31 -1.47; Si(s) 2.14 1.01 -0.87; H(l) -3.15 -0.28 1.39; H(l) -0.05 3.34 1.33; H(l) -3.44 -1.99 0.18"}, "doubts": ["Some of these results are doubtful; see the notes after them."], "notes_on_the_results": {"doubts": ["SiH4*, with the layer, moves an atom of the slab by about 1.55 Å, so it doesn't simply lie on the face as that was cut.", "In rev-vdW-DF2 1 of 2 starts of SiH4* on the clean face didn't stay as they were. The lowest of those became SiH3* + H*, 0.02 eV below the given state, which may be short-lived."]}, "run_times": ["a search for a fragment's layers with the learned potential PET-MAD (167 atoms): 6,294 s on 16 vCPUs (AMD EPYC).", "anneals by molecular dynamics, and relaxations with a learned potential, and not DFT (135 atoms): 96 s on one shared H100.", "relaxations with a learned potential, and not DFT, 2 runs (135 to 140 atoms): 2 s each on one shared H100.", "rev-vdW-DF2 relaxation of a slab in our DFT code, 10 runs (135 to 140 atoms): 147 to 396 s each on 16 vCPUs (AMD EPYC, Intel Xeon).", "rev-vdW-DF2 single point on a slab in our DFT code, with a search for lower electronic states, 6 runs (135 to 140 atoms): 36 to 491 s each on 16 vCPUs (AMD EPYC, Intel Xeon).", "a search for a fragment's poses with the learned potential PET-MAD (92 atoms): 183 s on 16 vCPUs (AMD EPYC).", "a search for a fragment's poses among spectators with the learned potential PET-MAD (140 atoms): 2,532 s on 16 vCPUs (Intel Xeon).", "r²SCAN+rVV10 single point on a slab in our DFT code, with a search for lower electronic states, 3 runs (135 to 140 atoms): 192 to 211 s each on 16 vCPUs (AMD EPYC, Intel Xeon).", "optB88-vdW single point on a slab in our DFT code, with a search for lower electronic states, 3 runs (135 to 140 atoms): 77 to 245 s each on 16 vCPUs (AMD EPYC, Intel Xeon).", "RPBE single point on a slab in our DFT code, with a search for lower electronic states, 3 runs (135 to 140 atoms): 43 to 189 s each on 16 vCPUs (AMD EPYC, Intel Xeon).", "rev-vdW-DF2 force constants of an adsorbate by finite differences in our DFT code (140 atoms): 699 s on 16 vCPUs (Intel Xeon).", "rev-vdW-DF2 relaxation with a molecule's height held in our DFT code, with the learned potential PET-MAD choosing the steps, 2 runs (140 atoms): 121 to 173 s each on 16 vCPUs (Intel Xeon)."]}